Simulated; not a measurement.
{"formula": "Co4Ni15Pt", "space_group": "P4/mmm", "property": "magnetocrystalline anisotropy and orbital moments", "method": {"name": "r²SCAN with spin–orbit coupling, in the projected form, by second variation, summed by tetrahedra, without the spins' canting", "program": "dft", "known_error": "On 20 ferromagnetic metals in our tests, given their measured structures and orders, it had the measured easy direction for 16 and the anisotropy constant within a factor of two for 10, but another order can reverse its sign. r²SCAN has no unique form for spins that can tilt. On 60 random magnets with small cells, in the DFT code but with smearing, older PAW data and coarser k-meshes, the spin–orbit part in its multicollinear form, which we trust less, differed from the projected form's by a median of 21%, and had the other sign for 6."}, "notes": ["With so heavy an element, second variation can be a third off a self-consistent result.", "The anisotropy is for 0 K, and includes the dipolar energy. We haven't tested the orbital moments against measurements.", "An element's sites are numbered as they come in the structure.", "The remaining notes are on the crystal's structure and ground state.", "r²SCAN puts the magnetic metals Cr, Fe and Co too low in energy beside many of their compounds, so one that has been made can seem unstable, most of all where that element is among its competing phases.", "r²SCAN can give a metal moments that are too large, or that the real one lacks, and can choose the wrong order."], "values": {"anisotropy_constant_MJ_per_m3": -1.21, "anisotropy_energy_meV_per_magnetic_atom": -0.087, "easy_plane_at_right_angles_to": "c", "direction_is_clear_of_the_k_point_error": true, "field_that_turns_it_out_of_the_plane_T": 2.9, "spin_magnetisation_T": 1.04, "orbital_moments_μB": {"spins along c": {"Co1": 0.078, "Co2": 0.084, "Ni1": 0.006, "Ni2": 0.05, "Ni3": 0.04, "Ni4": 0.036, "Ni5": 0.049, "Ni6": 0.05, "Pt": 0.103}, "spins along a": {"Co1": 0.082, "Co2": 0.085, "Ni1": 0.042, "Ni2": 0.052, "Ni3": 0.054, "Ni4": 0.048, "Ni5": 0.043, "Ni6": 0.051, "Pt": 0.105}}}, "structure": {"cell": {"a": 3.562, "c": 17.169}, "sites": [["Co", "2g", 0, 0, 0.205], ["Co", "2g", 0, 0, 0.4021], ["Ni", "1c", 0.5, 0.5, 0], ["Ni", "2e", 0, 0.5, 0.5], ["Ni", "2h", 0.5, 0.5, 0.2052], ["Ni", "2h", 0.5, 0.5, 0.4018], ["Ni", "4i", 0, 0.5, 0.1079], ["Ni", "4i", 0, 0.5, 0.3036], ["Pt", "1a", 0, 0, 0]], "relaxed_in": "r²SCAN", "starting_structure": "a calculated one from the Alexandria database"}, "ground_state": {"method": "r²SCAN", "program": "dft", "energy_above_hull_meV_per_atom": 24, "magnetic_order": "ferromagnetic"}, "notes_on_the_results": {"notes": ["Spin–orbit coupling is added to the collinear state by second variation. In r²SCAN the spin moments within atomic spheres are Co1 2.07, Co2 2.06, Ni1 0.80, Ni2 0.86, Ni3 0.79, Ni4 0.71, Ni5 0.86, Ni6 0.85, Pt 0.31 μB. The magnetic atoms are taken to be those of Co1, Co2, Ni1, Ni2, Ni3, Ni4, Ni5 and Ni6.", "The spins lie in the plane at right angles to c. Along c they cost 0.087 meV per magnetic atom more, so K = −1.21 MJ/m³, to within about 0.04 from the k-points and how they are summed.", "In meV per magnetic atom, the energy along a less that along c is made of −0.083 from spin–orbit coupling in second variation with smearing, −0.003 from removing the smearing and −0.001 from the dipolar fields between the atoms (without a sample's shape). Half the change in each element's spin–orbit energy is Co +0.013, Ni −0.095, Pt −0.024. That splits what two elements cause together equally between them, and would add up to the first part if second order were exact.", "Orbital moments are means over a site's atoms, projected on orthogonalised (Löwdin) atomic orbitals, in second variation, and positive where parallel to the atom's spin.", "As a magnet it has no easy axis, and so no magnetic hardness.", "The dipolar part is summed over the spin density of the run without spin–orbit coupling. It leaves out each atom's field on itself, taking an atom to be all the points that lie nearest to it.", "In its projected form, r²SCAN sees the spin density only along the direction that is being tested, so a tilt of the spins away from that direction has no exchange field. Symmetry lets the spins cant when they lie along some of these directions. The projected form leaves out the energy of that canting, which can exceed the whole anisotropy, and reverse its sign.", "The finest k-mesh has 2,904 points. The directions' energies are summed on it by tetrahedra, which have no smearing but converge more slowly with the k-mesh. The density, the spin and orbital moments and the elements' shares have a Gaussian smearing of 0.1 eV. The PAW data and the cutoff, of 627 eV, are the defaults of the DFT code."]}, "run_times": {"this_property": ["r²SCAN single point (20 atoms, 363 k-points, spin-polarised): 59 s on 8 vCPUs (Intel Xeon).", "NumPy and SciPy, dipolar sum over the spin density: 13 s on 8 vCPUs (Intel Xeon).", "r²SCAN single point with force-theorem magnetic anisotropy, continued from the converged state (20 atoms, 363 k-points, 2,904-point k-mesh for the non-self-consistent bands, spin-polarised): 16 min on 8 vCPUs (Intel Xeon).", "Together these used 2.3 vCPU-hours."]}}